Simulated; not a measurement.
{"defect": "La in place of Zr", "place": "8.1 Å from the electrode's outer plane at interface 2, in the orthorhombic Hf₀.₅Zr₀.₅O₂", "stack": "orthorhombic Hf₀.₅Zr₀.₅O₂ between W(001) electrodes", "series": ["La in place of the oxide's cation, in a stack of orthorhombic Hf₀.₅Zr₀.₅O₂ between W(001) electrodes, by its depth", "Impurities in place of the oxide's cation in the middle of the oxide, in a stack of orthorhombic Hf₀.₅Zr₀.₅O₂ between W(001) electrodes, by the element", "La in place of the oxide's cation in the middle of the oxide, for orthorhombic Hf₀.₅Zr₀.₅O₂ between electrodes, by the electrode"], "model": "The clean cell has 258 atoms and an area of 133 Å², with sides of 11.4 and 11.7 Å. It repeats the electrode and the oxide with no vacuum, so it's a shorted capacitor with two interfaces, whose outer planes of metal are 18.3 Å apart. The electrode is 6 atomic planes of bcc W(001). It's strained by +3.0% and −1.2% in the plane, to fit the oxide, which has r²SCAN's lattice. The oxide has its exact formula, with no further oxygen for the electrode. Its interior is polarised across the layers, from interface 2 towards interface 1, and its planes of Hf and Zr alternate. From interface 1 to 2, its planes of 10 cations have 10, 20, 20, 20, 20, 18 and 12 O atoms before, between and after them. At interface 2 the electrode has drawn O outwards, so that the oxide's outer layers there are rebuilt and have O vacancies of their own. The learned potential PET-MAD annealed its faces from 2200 K, with springs that kept the electrode whole and the layers from mixing. r²SCAN took the lowest of 3 such stacks, tried 14 local disturbances on it (none of the last round lowered it by over 0.06 eV), and relaxed its atoms and period. It is one model, and a real interface has many structures.", "method": "Plane-wave PAW DFT, with waves that fade out about a cutoff of 510 eV and end at 561, a shifted 2×2×1 k-mesh and 0.2 eV of Gaussian smearing, extrapolated to none. The meta-GGA r²SCAN and the screened hybrid HSE06 each relaxed all the atoms, and the meta-GGA LAK is a single point on r²SCAN's structures. Each functional's last run had a search for lower electronic states, and a free spin unless a note says otherwise. A hybrid gives the oxide the widest gap of these, and is the least suited to the metal. The learned potential PET-MAD relaxed 14 starts at this site. r²SCAN relaxed 2 of the resulting forms, and then the lowest with its ions moved as for a higher and a lower charge. HSE06 began from r²SCAN's lowest, from any near rival of another charge, and with those moves if a level lay near the Fermi level. Before r²SCAN's lowest form was chosen, another learned potential relaxed 64 distortions of the best so far, which gave no new form to try. The lattice is the clean stack's. Every formation energy includes r²SCAN's step to a 4×4×1 mesh, which is +0.00 eV. The oxide's band edges are its bulk's in the same functional, lined up by the potential at its inner atoms. The cell is neutral, so any charge on the defect comes from the electrodes, whose Fermi level sets it. Every value is for this cell's 7.5 × 10¹³ defects per cm², with no correction to a lone defect. Inside the oxide that density favours smaller charges, lowers a positive defect's levels and raises a negative one's. No value has vibrations or temperature.", "known_errors": "Against 10 measured barriers for electrons, in stacks with stoichiometric interfaces, HSE06 was 1.34 eV off on average (42% of their size), mostly too low. That failed our check, as it did no better between like cases than predicting no change. Against 8 measured barriers for electrons, in stacks with oxidised interfaces, HSE06 was 0.80 eV off on average (25% of their size), mostly too low. That failed our check, as it did no better between like cases than predicting no change. A defect's shift of the barrier had the measured sign in 9 of 9 cases in HSE06, as a median over sites, though 7 of those medians were under 0.1 eV. No formation energy or size of a shift was checked. Where this model's barriers differ from a real gate's, a defect inside the oxide can take another charge there, and its energy differs by about its charge times that. In r²SCAN, doubling the cell's area (at one k-point) lowered the formation energies of charged defects inside the oxide by 0.07 to 0.21 eV in HfO₂ (four cases, averaging 3.5% of their mean size) and by 0.4 to 0.5 eV in SiO₂ (three, 23%). It moved two in amorphous Al₂O₃ by −0.1 and +0.7 eV, the second of which had rebuilt the small cell's glass, and two at an interface by up to 0.06 eV. A harder search, from other random starts, agreed within 0.02 eV in 22 of 23 sampled cases, and lowered one O vacancy in a glass by 1.4 eV (23%). Both used only PET-MAD. Further starts from another learned potential lowered 5 of 50 cases by over 0.1 eV, by a median of 0.4 eV (19%) and up to 4.8, and the method says whether this case had those. No search annealed, so a lower form can still be missed, above all in a glass.", "conventions": "A formation energy exchanges atoms with double hcp La and hcp Zr. A solid element has its r²SCAN structure and no spin, and a hybrid's energy for a metal is a doubtful zero. Edges and peaks count from the Fermi level, and the near atoms' places from the defect, with z rising through the oxide from interface 1 to 2. The barrier runs from the Fermi level to the oxide's conduction edge, and HSE06's is for its own relaxed stack. The bands' shift fades towards a far electrode because the two are shorted. A peak is one in the density of Kohn–Sham states on the oxide's atoms near the defect, between −5 and +2.8 eV, and isn't a charge transition level. An orbital of both spins that lay wholly on those atoms would count as two states. The defect's charge state counts from the clean site, and is inferred from the count of electrons, the spin and the electrode's gain of Bader electrons, where those agree. Other charge states are given if they were found within 0.7 eV in r²SCAN, or 0.35 in HSE06. The electrode's gain is a tenth to four fifths of the charge, since the oxide's polarisation offsets part of it, and its outer layer can take part.", "the_site_in_the_clean_stack_in_r²SCAN": [{"atom": "Zr182", "bonds_angstrom": ["O 2.04", "O 2.09", "O 2.16", "O 2.16", "O 2.19", "O 2.23", "O 2.33"], "bader_charge": 2.7}], "formation_energy_eV": {"HSE06": 0.24, "LAK": 0.55, "r²SCAN": 0.22}, "inferred_charge_state": {"HSE06": "−1", "LAK": "−1", "r²SCAN": "−1"}, "electron_barrier_of_the_clean_interface_eV": {"HSE06": 1.57, "LAK": 1.29, "r²SCAN": 1.24}, "agreement_of_the_functionals": {"formation_energy": "the same sign in all, with a spread of 0.33 eV, or 98% of its mean size"}, "relaxed_structure": {"HSE06": {"bonds_angstrom": {"La259": {"O172": 2.23, "O192": 2.3, "O171": 2.41, "O189": 2.42, "O202": 2.44, "O159": 2.48, "O161": 2.51, "O201": 2.81}}, "new_bonds_between_host_atoms_angstrom": {"O202–Zr242": 2.47}, "largest_move_of_a_host_atom_angstrom": {"within 5 Å": 0.5, "beyond": 0.23}, "near_atoms_angstrom": {"La259": [0.0, 0.0, 0.0], "O172": [1.08, -1.62, -1.08], "O192": [-1.78, -0.67, 1.28], "O171": [1.81, 1.25, -1.0], "O189": [-0.64, 1.99, 1.23], "O202": [1.07, 0.19, 2.19], "O159": [-0.8, 1.79, -1.51], "O161": [-1.83, -0.89, -1.47], "O201": [0.47, -2.32, 1.52], "Hf212": [1.0, 2.33, 2.48], "Hf209": [-2.41, 0.91, 2.43], "Hf152": [1.01, 2.13, -2.69], "O142": [1.11, 0.14, -3.42], "Hf149": [-2.27, 0.88, -2.66], "Zr187": [-3.41, -1.17, -0.1], "Zr181": [1.12, -3.46, -0.19], "Zr179": [-0.93, 3.57, -0.09]}}, "r²SCAN": {"bonds_angstrom": {"La259": {"O172": 2.23, "O192": 2.3, "O171": 2.41, "O189": 2.43, "O202": 2.46, "O159": 2.49, "O161": 2.51, "O201": 2.82}}, "new_bonds_between_host_atoms_angstrom": {"O202–Zr242": 2.47}, "largest_move_of_a_host_atom_angstrom": {"within 5 Å": 0.51, "beyond": 0.32}}}, "electrons": {"HSE06": {"oxide_edges_nearest_the_defect_in_the_clean_stack_eV": {"valence": -4.18, "conduction": 1.39}, "those_edges_as_the_layer_of_defects_shifts_them_eV": {"valence": -4.0, "conduction": 1.56}, "peaks_that_it_adds_in_that_gap": "none found", "bader_electrons_gained_by_the_electrode": -0.25, "bader_charges": {"La259": 2.2, "O172": -1.35, "O192": -1.38, "O171": -1.35, "O189": -1.38, "O202": -1.39, "O159": -1.4}, "their_changes_from_the_clean_stack": {"O172": 0.01, "O192": -0.01, "O171": 0.02, "O189": 0.01, "O202": -0.01, "O159": -0.01}, "spin_on_the_near_atoms_muB": 0.0, "shift_of_the_oxide's_bands_eV_by_distance_from_that_interface": {"4 Å": 0.1, "7 Å": 0.16, "10 Å": 0.18, "12 Å": 0.1, "14 Å": 0.07}}, "LAK": {"oxide_edges_nearest_the_defect_in_the_clean_stack_eV": {"valence": -3.5, "conduction": 1.08}, "those_edges_as_the_layer_of_defects_shifts_them_eV": {"valence": -3.34, "conduction": 1.24}, "peaks_that_it_adds_in_that_gap": "none found", "bader_electrons_gained_by_the_electrode": -0.26, "bader_charges": {"La259": 2.19, "O172": -1.35, "O192": -1.37, "O171": -1.35, "O189": -1.37, "O202": -1.39, "O159": -1.39}, "their_changes_from_the_clean_stack": {"O172": 0.02, "O192": 0.0, "O171": 0.02, "O189": 0.01, "O202": -0.01, "O159": -0.01}, "spin_on_the_near_atoms_muB": 0.0, "shift_of_the_oxide's_bands_eV_by_distance_from_that_interface": {"4 Å": 0.08, "7 Å": 0.15, "10 Å": 0.17, "12 Å": 0.09, "14 Å": 0.06}}, "r²SCAN": {"oxide_edges_nearest_the_defect_in_the_clean_stack_eV": {"valence": -3.41, "conduction": 1.04}, "those_edges_as_the_layer_of_defects_shifts_them_eV": {"valence": -3.26, "conduction": 1.19}, "peaks_that_it_adds_in_that_gap": "none found", "bader_electrons_gained_by_the_electrode": -0.25, "bader_charges": {"La259": 2.16, "O172": -1.33, "O192": -1.35, "O171": -1.32, "O189": -1.35, "O202": -1.37, "O159": -1.37}, "their_changes_from_the_clean_stack": {"O172": 0.01, "O192": 0.0, "O171": 0.02, "O189": 0.01, "O202": -0.01, "O159": 0.0}, "spin_on_the_near_atoms_muB": 0.0, "shift_of_the_oxide's_bands_eV_by_distance_from_that_interface": {"4 Å": 0.08, "7 Å": 0.14, "10 Å": 0.16, "12 Å": 0.09, "14 Å": 0.06}}}, "run_times": ["search of the defect's forms with the learned potential PET-MAD (258 atoms): 192 s on 16 vCPUs (AMD EPYC).", "relaxation with r²SCAN (258 atoms): 137 s on 16 vCPUs (AMD EPYC).", "single point with r²SCAN, 3 runs (258 atoms): 420 to 3,095 s each on 32 vCPUs (AMD EPYC, Intel Xeon).", "relaxation with r²SCAN, 4 runs (258 atoms): 839 to 1,298 s each on 32 vCPUs (AMD EPYC, AMD EPYC 9755).", "relaxations with a learned potential, and not DFT (258 atoms): 13 s on one shared H100.", "single point with r²SCAN (258 atoms): 21 s on one H100.", "relaxation with r²SCAN (258 atoms): 25 s on one H100.", "single point with HSE06, 2 runs (258 atoms): 244 to 275 s each on one H100.", "relaxation with HSE06 (258 atoms): 38 s on one H200.", "single point with HSE06 (258 atoms): 208 s on one H200.", "relaxation with HSE06 (258 atoms): 68 s on one H100.", "single point with LAK (258 atoms): 1,555 s on 32 vCPUs (AMD EPYC).", "single point with LAK (258 atoms): 92 s on one H100."]}